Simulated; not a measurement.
{"conductor": "Mo (bcc)", "boundary": "Σ3 (552)/(112)[1-10] asymmetric tilt boundary", "disorientation_deg": 60.0, "series": ["The resistance of grain boundaries in Mo (bcc): the misorientation of the (111) twin, on other planes through [1-10]", "The resistance of the Σ3 (552)/(112)[1-10] asymmetric tilt boundary in cubic conductors"], "method": "Landauer transmission at zero bias between two semi-infinite perfect crystals, from plane-wave PAW DFT in our DFT code, in r²SCAN, PBEsol and LAK (the meta-GGA of Lebeda, Aschebrock and Kümmel), all on one structure. The junction's potential comes from a slab of 116 atoms, with about 15 Å or more of each crystal, k-points that span 38 Å or more, a Gaussian smearing of 0.1 eV and no search for lower electronic states. The program then solved that slab again with Fermi–Dirac occupations at 300 K, on k-points that it chose for an error of 1% in the resistance (182 inequivalent ones in r²SCAN, where the table of runs counts the first run's). Each crystal's potential comes from a bulk run of its own. The plane waves fade out smoothly around 450 eV in r²SCAN, 300 eV in PBEsol and 570 eV in LAK. The conductance per area, G, is averaged over the electrons' energies at 300 K, with the atoms at rest, and is summed over 498 inequivalent k-points in r²SCAN, which the program refined. With G₁ and G₂ the perfect crystals' ballistic conductances, the specific resistance is 1/G − (1/G₁ + 1/G₂)/2, a formula that takes the arriving electrons' directions to be randomised. 1 fΩ m² is 10⁻¹⁵ Ω m².", "structure_found_by": "The clean boundary is flat, ordered and at 0 K. 999 trials on interatomic potentials, ranked by the learned potential PET-MAD, proposed its forms. r²SCAN relaxed the best in a periodic bicrystal, whose boundaries are about 13 Å apart, and this is the lowest that ended soundly, or the simplest that ties with it. It was then set between two perfect crystals at r²SCAN's lattice, which were held at the offset of that bicrystal's grains, and r²SCAN relaxed the 20 Å between them again, in a slab with about 7 Å or more of each.", "tests": "On 15 ordered grain boundaries in 11 conductors, 25 Å of each crystal in the slab changed the resistance by at most 0.5%. Relaxing a region about 10 Å thicker around each of those boundaries changed its resistance by at most 2%. As a second code, SIESTA with TBtrans repeated 200 of our smaller ordered boundaries in PBEsol, on the same structures and by the same formula. Of those, 95 had a guest, and 183 were drawn at random. It gave no result on 2 more. Our DFT code's whole resistance differed from SIESTA's by a median 1.3%, and by at most 20%.", "lab_check": "This method missed its lab check. As a share of what measured polycrystals show for each boundary crossed, which is itself uncertain by up to twofold, the median resistance of clean coincidence boundaries was about 90% in Al, 20% in Cu and 20% in Ni. Against less certain measurements it was about 50% in Au and 80% in Mo. Aluminium's coherent twin resisted 9 times as much as in its one measurement, in each of two programs. Earlier studies by this method missed too, as real boundaries in bulk metals resisted more than the calculated ones.", "doubts": ["Some of these results are doubtful; see the notes after them."], "results": {"r²SCAN": {"specific_resistance_fOhm_m2": 0.875, "conductance_per_fOhm_m2": 0.5843, "perfect_crystal's_ballistic_conductance_per_fOhm_m2": {"lower grain": 1.19, "upper grain": 1.2}, "percent_of_channels_reflected": {"lower grain": 50.9, "upper grain": 51.4}, "percent_that_must_reflect_for_want_of_a_channel_at_the_same_wavevector_of_this_cell": {"lower grain": 10.0, "upper grain": 11.0}, "program's_estimate_of_the_k_sum's_error_in_the_conductance_percent": 0.6}, "PBEsol": {"specific_resistance_fOhm_m2": 0.842, "conductance_per_fOhm_m2": 0.6055, "perfect_crystal's_ballistic_conductance_per_fOhm_m2": {"lower grain": 1.23, "upper grain": 1.24}, "percent_of_channels_reflected": {"lower grain": 50.8, "upper grain": 51.1}, "percent_that_must_reflect_for_want_of_a_channel_at_the_same_wavevector_of_this_cell": {"lower grain": 11.0, "upper grain": 12.0}, "program's_estimate_of_the_k_sum's_error_in_the_conductance_percent": 0.7}, "LAK": {"specific_resistance_fOhm_m2": 0.918, "conductance_per_fOhm_m2": 0.5592, "perfect_crystal's_ballistic_conductance_per_fOhm_m2": {"lower grain": 1.14, "upper grain": 1.15}, "percent_of_channels_reflected": {"lower grain": 51.1, "upper grain": 51.6}, "percent_that_must_reflect_for_want_of_a_channel_at_the_same_wavevector_of_this_cell": {"lower grain": 10.0, "upper grain": 11.0}, "program's_estimate_of_the_k_sum's_error_in_the_conductance_percent": 0.7}}, "range_across_methods_as_percent_of_their_mean": 8.7, "resistivity_that_one_such_boundary_across_a_line_every_10_nm_would_add_uOhm_cm": {"r²SCAN": 8.75, "PBEsol": 8.42, "LAK": 9.18}, "copper_calculated_likewise": {"boundary": "Σ5 (210)[001] symmetric tilt boundary", "specific_resistance_fOhm_m2": {"r²SCAN": 0.142, "PBEsol": 0.14, "LAK": 0.146}, "this_boundary's_over_that": {"r²SCAN": 6.2, "PBEsol": 6.0, "LAK": 6.3}}, "the_boundary": {"about": "In r²SCAN, for the clean boundary in the periodic bicrystal. A bond joins atoms within 3.8 Å. An atom is disturbed if its neighbours lie, as a root mean square, over a tenth of the shortest bond from their places in either grain.", "lattice_constants_A": [3.151, 3.151, 3.151], "energy_J_m2": 1.959, "excess_volume_A3_per_A2": 0.25, "repeat's_area_A2": 36.5, "the_boundary's_plane_is": "no mirror or glide plane", "disturbed_atoms_per_nm2": 32.9, "net_bonds_missing_per_nm2": 21.9, "shortest_distances_A": {"bicrystal": {"Mo–Mo": 2.45}, "bulk": {"Mo–Mo": 2.73}}}, "its_electrons": {"method": "r²SCAN", "percent_reflected_at_0.15_eV_below_the_Fermi_level_at_it_and_0.15_eV_above": [49, 51, 53], "least_and_most_Bader_charge_e": {"between_the_crystals": {"Mo": [-0.21, 0.14]}, "in_the_lower_crystal": {"Mo": 0.01}}}, "structure": {"repeat_in_the_plane_A": [[4.4559, 0.0, 0.0], [0.0, 8.186, 0.0]], "lower_crystal": {"fills_the_heights_below_A": 3.184, "vectors_A": [[-4.4559, 0.0, 0.0], [0.0, -8.186, 0.0], [2.2279, -1.5159, 0.4288]], "atoms_A": [["Mo", 0.0, 4.093, 6.4]]}, "atoms_between_A": [["Mo", 2.228, 6.519, 3.401], ["Mo", 0.0, 5.005, 3.829], ["Mo", 2.228, 3.491, 4.255], ["Mo", 0.0, 1.979, 4.683], ["Mo", 2.228, 0.467, 5.107], ["Mo", 0.0, 7.137, 5.543], ["Mo", 2.228, 5.623, 5.971], ["Mo", 0.0, 4.103, 6.397], ["Mo", 2.228, 2.582, 6.821], ["Mo", 0.0, 1.067, 7.255], ["Mo", 2.228, 7.738, 7.698], ["Mo", 0.0, 6.217, 8.122], ["Mo", 2.228, 4.708, 8.533], ["Mo", 0.0, 3.187, 8.977], ["Mo", 2.228, 1.661, 9.404], ["Mo", 0.0, 0.156, 9.819], ["Mo", 2.228, 6.821, 10.267], ["Mo", 0.0, 5.308, 10.699], ["Mo", 2.228, 3.821, 11.011], ["Mo", 0.0, 2.258, 11.602], ["Mo", 2.228, 0.727, 11.998], ["Mo", 0.0, 7.456, 12.246], ["Mo", 2.228, 5.832, 12.964], ["Mo", 2.228, 3.009, 13.329], ["Mo", 0.0, 1.193, 14.301], ["Mo", 0.0, 3.914, 14.372], ["Mo", 0.0, 6.553, 14.529], ["Mo", 2.228, 7.531, 15.651], ["Mo", 2.228, 2.029, 15.656], ["Mo", 2.228, 4.797, 15.67], ["Mo", 0.0, 0.242, 16.929], ["Mo", 0.0, 2.966, 16.94], ["Mo", 0.0, 5.694, 16.967], ["Mo", 2.228, 3.863, 18.216], ["Mo", 2.228, 6.61, 18.229], ["Mo", 2.228, 1.147, 18.228], ["Mo", 0.0, 2.052, 19.519], ["Mo", 0.0, 7.511, 19.515], ["Mo", 0.0, 4.782, 19.526], ["Mo", 2.228, 2.962, 20.804], ["Mo", 2.228, 0.233, 20.801], ["Mo", 2.228, 5.69, 20.8], ["Mo", 0.0, 3.881, 22.087], ["Mo", 0.0, 1.154, 22.085], ["Mo", 0.0, 6.613, 22.092]], "upper_crystal": {"fills_the_heights_above_A": 22.73, "vectors_A": [[0.0, -2.7287, 0.0], [4.4559, 0.0, 0.0], [-2.2279, 0.9096, 1.2863]], "atoms_A": [["Mo", 0.0, 2.055, 19.515]]}}, "notes_on_the_results": {"doubts": ["In the transmission's longer slab r²SCAN leaves a force of 0.11 eV/Å on a relaxed atom."]}, "run_times": ["r²SCAN relaxation between two leads, in our DFT code (76 atoms): 10 s on one H200.", "r²SCAN transmission in our DFT code (116 atoms): 308 s on one H100.", "PBEsol transmission in our DFT code (116 atoms): 175 s on one H200.", "LAK transmission in our DFT code (116 atoms): 1,177 s on one H100."]}